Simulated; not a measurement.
{"material": "amorphous SiO₂/largely crystalline HfO₂ with an oxide layer of 75% Ti and 25% Sn", "family": "dipole layers between amorphous silica and largely crystalline hafnia", "design": {"dopant": "Sn", "codopant": "Ti", "share": 75}, "added_cations_1e14_per_cm2": {"Sn": 1.81, "Ti": 5.44}, "method": "Learned potentials made this structure. NEP89 quenched the two films, and PET-MAD relaxed them, and then, with every mass set to 25 u, melted the middle of the stack at 5000 K, held it at 3200 K for 4.5 ps, cooled it to 1400 K in 9 ps and then to 100 K, and relaxed it. r²SCAN at 500 eV (PAW, Γ point, dipole correction) then relaxed it for up to 12 steps, towards 0.12 eV/Å. Atoms tagged 0 stayed where the potentials put them, and those tagged 2 moved as one body. The undoped stacks' and crystalline oxides' values were calculated beforehand in the DFT code, with the same PAW files. A threshold shift is the vacuum step of a blank, which is the same stack with a layer of HfO₂, less this stack's.", "check_against_measurements": "This method missed its check: for six elements, differences between mean shifts were 0.32 V off, where 0.25 was allowed and predicting no change gives 0.44. That supports a large change's direction, and not its size. The other quantities are unchecked. No measured shift was compared for Sn. Measured with Ti alone, in other stacks: about +0.25 V for 1 nm of its oxide (Maeng et al., Applied Physics Letters 96, 082905, 2010).", "limits": "There is no silicon channel, gate metal or fixed charge, and the layer was put at the interface by hand. The potentials have no explicit long-range electrostatics. PET-MAD's energies favour large dipoles more than r²SCAN's do, so it probably exaggerates differences between layers. The slab's free faces can set its gap. The melt's height is fixed by an assumed volume for each oxide, which the added thickness mostly repeats.", "note": "This is one small glass. Its step scatters from glass to glass by 0.6 to 1.2 V, depending on the layer, so only the mean of many is a prediction. A state's shares are as the DFT code divides it among the atoms, and another division would give other shares.", "zero_of_the_shifts": "The blank only adds HfO₂ to HfO₂, which should shift nothing, yet its vacuum step lies 0.26 ± 0.05 V from that of the stack with no layer, for an unknown cause. So the zero of these shifts is unsure by about that much, and those from the blank were mostly more negative than the measured ones. This layer's mean shift is negative from the blank and positive from the stack with no layer, so the calculation doesn't show which way it moves a threshold.", "threshold_shift_of_all_cells_V": {"mean": -0.15, "standard_error": 0.065, "cells": 123, "mean_from_the_stack_with_no_layer": 0.126}, "r2SCAN": {"vacuum_step_hafnia_less_silica_eV": -0.744, "slab_gap_eV": 1.855, "highest_filled_state_shares": {"O": 0.94, "Si": 0.01, "Hf": 0.04, "Ti": 0.0, "Sn": 0.01}, "lowest_empty_state_shares": {"O": 0.21, "Si": 0.0, "Hf": 0.01, "Ti": 0.72, "Sn": 0.06}, "threshold_shift_V": -1.033, "largest_force_left_eV_per_angstrom": 0.082, "dopants": {"Sn": {"effective_coordination_number": 4.89, "oxygen_bond_angstrom": 2.012, "share_of_its_oxygens_on_Si": 0.45, "share_of_its_oxygens_on_Hf": 0.45}, "Ti": {"effective_coordination_number": 4.22, "oxygen_bond_angstrom": 1.861, "share_of_its_oxygens_on_Si": 0.43, "share_of_its_oxygens_on_Hf": 0.48}}, "Si_O_Si_bridges": 38, "oxygens_on_one_Si": 21, "O_O_bonds": 0}, "structure_from_the_learned_potentials": {"cell_angstrom": [10.5, 10.5, 29.0], "elements": "O O Si O Si Si Si O O O O Si O O O O O O O Si O Si O Si O Si Si O O Si O Si O O O O O Si O O Si O Si Si O O Si O O O O Si Si O O O Si O Si O O O O O O O O Si O Si Si O O O O O Hf O O Hf Hf Hf O O Hf O O O O O Hf O O Hf Hf Hf Hf O O O O O Hf O Hf O O O Hf O O O O O O O Hf Hf Hf Hf Hf O Hf Hf O O O O O O Hf O O Hf O O O Hf O O Hf O O O O O Ti O O O Sn O O Sn O O O Ti Ti O O O Ti O O Ti Ti O", "tags": "101011100100100101101010100100100100001110111010000001001110011101100010112121111111211222211212121111211221211222221111112121111111211112211111111111111111111111111111", "positions_angstrom": [[3.618, 1.164, 9.921], [4.858, 1.587, 7.604], [6.456, 5.824, 10.071], [4.294, 5.002, 6.682], [3.55, 3.978, 16.264], [5.112, 4.181, 12.236], [3.525, 7.851, 17.184], [9.667, 4.363, 6.087], [8.791, 8.791, 8.23], [0.52, 4.288, 14.628], [9.619, 6.216, 7.75], [8.195, 3.984, 6.708], [6.562, 7.257, 10.798], [8.882, 0.385, 5.136], [7.023, 5.058, 6.352], [10.051, 3.261, 10.114], [2.601, 3.229, 5.871], [5.467, 5.319, 13.29], [7.736, 2.619, 10.729], [2.325, 1.642, 5.972], [1.112, 1.152, 10.282], [7.65, 1.052, 5.981], [2.809, 0.995, 15.148], [9.894, 7.629, 8.487], [6.543, 9.843, 11.901], [5.708, 5.776, 6.939], [1.197, 8.036, 6.211], [0.628, 7.173, 12.417], [0.794, 8.129, 7.808], [0.125, 5.529, 6.656], [4.399, 8.506, 10.956], [8.999, 10.402, 8.236], [2.305, 1.253, 7.575], [10.128, 6.174, 18.373], [0.942, 1.291, 5.229], [7.701, 0.554, 7.533], [5.988, 5.991, 8.527], [3.509, 1.893, 8.482], [4.848, 1.014, 13.464], [10.339, 9.528, 11.94], [3.275, 7.974, 9.913], [0.524, 9.231, 5.358], [5.85, 8.416, 11.663], [2.439, 0.27, 10.588], [3.015, 6.367, 13.172], [8.339, 3.732, 8.304], [1.919, 6.274, 12.048], [3.242, 3.494, 8.491], [4.696, 9.592, 7.048], [5.389, 7.23, 6.278], [7.774, 2.646, 5.929], [4.857, 0.524, 6.346], [4.173, 8.086, 6.955], [8.558, 7.677, 12.582], [3.883, 7.493, 8.449], [3.593, 0.827, 5.363], [8.495, 3.762, 9.868], [6.542, 6.672, 15.351], [9.904, 7.94, 11.718], [1.544, 5.079, 7.316], [6.196, 0.616, 5.448], [9.815, 1.663, 12.089], [5.41, 4.776, 10.745], [9.922, 7.55, 10.122], [0.556, 6.672, 5.59], [9.179, 0.585, 9.676], [2.482, 6.722, 10.562], [10.387, 0.167, 5.716], [2.803, 8.039, 6.095], [2.924, 4.26, 7.086], [10.108, 1.653, 10.444], [10.269, 0.291, 7.326], [7.509, 2.566, 19.337], [8.587, 0.932, 21.024], [6.155, 4.432, 22.041], [7.594, 9.714, 19.354], [1.88, 6.178, 23.017], [8.152, 4.671, 17.023], [9.978, 2.668, 18.362], [1.689, 6.164, 19.208], [6.536, 6.2, 17.428], [5.63, 2.704, 18.568], [5.69, 8.089, 13.325], [8.567, 7.94, 21.03], [9.565, 0.929, 22.795], [5.092, 6.198, 20.629], [0.665, 7.899, 19.822], [6.153, 0.931, 22.048], [8.351, 2.679, 23.142], [3.21, 7.93, 22.979], [7.043, 6.184, 21.422], [3.122, 4.312, 19.303], [8.849, 3.85, 13.321], [1.88, 9.675, 23.021], [4.132, 7.928, 21.13], [7.043, 2.68, 21.423], [1.653, 2.666, 19.107], [8.349, 6.174, 23.138], [0.628, 4.385, 19.722], [3.117, 7.959, 19.418], [0.001, 0.074, 14.593], [8.217, 0.486, 17.039], [9.567, 4.43, 22.782], [2.805, 9.359, 17.455], [3.702, 0.634, 17.004], [3.206, 0.927, 22.968], [0.128, 2.671, 22.079], [1.669, 1.375, 17.339], [7.043, 9.681, 21.426], [8.572, 4.378, 20.998], [2.603, 6.128, 21.157], [8.348, 9.675, 23.148], [0.128, 6.177, 22.082], [0.127, 9.675, 22.091], [6.152, 7.931, 22.049], [0.84, 4.424, 23.855], [4.038, 4.501, 21.091], [4.06, 0.885, 21.12], [6.146, 10.128, 13.94], [9.194, 4.462, 19.009], [1.329, 2.386, 15.655], [4.472, 5.285, 16.111], [9.565, 7.93, 22.791], [9.17, 7.87, 19.043], [3.208, 4.431, 22.967], [10.128, 9.63, 18.411], [5.106, 2.682, 20.505], [2.577, 9.794, 21.133], [4.386, 2.696, 16.905], [5.372, 10.146, 15.856], [6.658, 9.582, 17.423], [5.081, 9.679, 20.636], [0.84, 0.93, 23.864], [9.232, 0.88, 19.046], [6.248, 3.099, 12.734], [5.562, 0.676, 18.108], [7.666, 1.134, 13.987], [1.879, 2.676, 23.015], [0.839, 7.924, 23.863], [7.664, 6.187, 19.356], [1.612, 9.606, 19.254], [0.663, 0.927, 19.823], [7.971, 5.224, 10.305], [2.609, 2.619, 21.146], [3.281, 1.098, 19.148], [1.243, 4.759, 11.93], [3.362, 1.913, 13.468], [2.324, 9.315, 9.883], [2.05, 3.846, 16.966], [1.299, 2.169, 13.432], [4.548, 6.582, 14.456], [2.484, 6.633, 17.449], [5.177, 7.831, 17.662], [9.144, 4.454, 15.357], [2.448, 0.261, 12.243], [7.844, 7.888, 17.427], [5.813, 4.606, 18.325], [0.58, 0.334, 12.908], [7.824, 2.454, 12.571], [3.776, 3.282, 12.263], [3.686, 7.946, 15.548], [9.177, 6.403, 14.923], [8.87, 0.635, 15.345], [9.641, 2.352, 15.578], [3.118, 3.415, 14.784], [7.924, 7.483, 14.36], [0.297, 3.657, 12.932], [7.868, 9.285, 14.955]]}, "structure_after_r2SCAN": {"cell_angstrom": [10.5, 10.5, 29.0], "elements": "O O Si O Si Si Si O O O O Si O O O O O O O Si O Si O Si O Si Si O O Si O Si O O O O O Si O O Si O Si Si O O Si O O O O Si Si O O O Si O Si O O O O O O O O Si O Si Si O O O O O Hf O O Hf Hf Hf O O Hf O O O O O Hf O O Hf Hf Hf Hf O O O O O Hf O Hf O O O Hf O O O O O O O Hf Hf Hf Hf Hf O Hf Hf O O O O O O Hf O O Hf O O O Hf O O Hf O O O O O Ti O O O Sn O O Sn O O O Ti Ti O O O Ti O O Ti Ti O", "tags": "101011100100100101101010100100100100001110111010000001001110011101100010112121111111211222211212121111211221211222221111112121111111211112211111111111111111111111111111", "positions_angstrom": [[3.651, 1.132, 9.888], [4.858, 1.587, 7.604], [6.567, 5.737, 10.021], [4.294, 5.002, 6.682], [3.928, 3.817, 16.012], [5.265, 4.125, 12.112], [3.903, 7.706, 17.298], [9.667, 4.363, 6.087], [8.791, 8.791, 8.23], [0.946, 4.196, 14.509], [9.619, 6.216, 7.75], [8.195, 3.984, 6.708], [6.575, 7.114, 10.829], [8.882, 0.385, 5.136], [7.023, 5.058, 6.352], [10.143, 3.205, 10.06], [2.601, 3.229, 5.871], [5.227, 5.513, 12.857], [7.844, 2.663, 10.801], [2.325, 1.642, 5.972], [1.155, 1.051, 10.347], [7.65, 1.052, 5.981], [3.128, 0.834, 14.918], [9.894, 7.629, 8.487], [6.872, 9.672, 11.784], [5.708, 5.776, 6.939], [1.197, 8.036, 6.211], [0.644, 6.982, 12.299], [0.794, 8.129, 7.808], [0.125, 5.529, 6.656], [4.597, 8.694, 10.756], [8.999, 10.402, 8.236], [2.305, 1.253, 7.575], [10.511, 5.99, 18.133], [0.942, 1.291, 5.229], [7.701, 0.554, 7.533], [5.988, 5.991, 8.527], [3.509, 1.893, 8.482], [5.205, 0.96, 13.226], [10.46, 9.428, 11.895], [3.405, 7.998, 9.92], [0.524, 9.231, 5.358], [5.949, 8.376, 11.592], [2.52, 0.186, 10.53], [2.888, 6.545, 13.438], [8.339, 3.732, 8.304], [2.072, 6.271, 12.123], [3.242, 3.494, 8.491], [4.696, 9.592, 7.048], [5.389, 7.23, 6.278], [7.774, 2.646, 5.929], [4.857, 0.524, 6.346], [4.173, 8.086, 6.955], [8.699, 7.632, 12.739], [3.883, 7.493, 8.449], [3.593, 0.827, 5.363], [8.592, 3.758, 9.862], [6.927, 6.497, 15.09], [9.949, 7.863, 11.721], [1.544, 5.079, 7.316], [6.196, 0.616, 5.448], [9.92, 1.612, 12.085], [5.674, 4.514, 10.586], [9.894, 7.53, 10.114], [0.556, 6.672, 5.59], [9.205, 0.578, 9.678], [2.772, 6.753, 10.719], [10.387, 0.167, 5.716], [2.803, 8.039, 6.095], [2.924, 4.26, 7.086], [10.155, 1.605, 10.45], [10.269, 0.291, 7.326], [7.84, 2.356, 19.107], [8.986, 0.734, 20.765], [6.571, 4.275, 21.777], [7.981, 9.45, 19.06], [2.296, 6.021, 22.754], [8.504, 4.51, 16.846], [10.36, 2.529, 18.108], [2.062, 5.961, 18.981], [6.878, 5.988, 17.241], [5.869, 2.477, 18.366], [5.576, 8.18, 13.209], [8.991, 7.77, 20.763], [9.981, 0.772, 22.532], [5.522, 6.048, 20.378], [1.058, 7.733, 19.557], [6.569, 0.774, 21.785], [8.767, 2.522, 22.879], [3.626, 7.773, 22.716], [7.459, 6.027, 21.159], [3.555, 4.165, 19.069], [9.171, 3.904, 13.246], [2.296, 9.518, 22.758], [4.576, 7.773, 20.882], [7.46, 2.523, 21.16], [2.098, 2.543, 18.869], [8.765, 6.016, 22.874], [1.021, 4.208, 19.505], [3.632, 7.684, 19.078], [0.282, -0.013, 14.492], [8.602, 0.451, 16.902], [9.983, 4.273, 22.519], [3.202, 9.291, 17.426], [4.104, 0.472, 16.737], [3.622, 0.77, 22.705], [0.544, 2.514, 21.816], [2.05, 1.192, 17.14], [7.459, 9.524, 21.162], [8.962, 4.236, 20.734], [3.03, 6.007, 20.905], [8.765, 9.518, 22.885], [0.544, 6.02, 21.818], [0.543, 9.518, 21.827], [6.569, 7.774, 21.786], [1.256, 4.268, 23.592], [4.479, 4.359, 20.86], [4.503, 0.752, 20.889], [6.448, 10.049, 13.764], [9.581, 4.295, 18.767], [1.673, 2.222, 15.488], [4.828, 5.14, 15.86], [9.981, 7.773, 22.528], [9.546, 7.716, 18.749], [3.624, 4.274, 22.704], [10.488, 9.496, 18.175], [5.514, 2.548, 20.36], [3.006, 9.621, 20.835], [4.8, 2.534, 16.584], [5.653, 10.013, 15.639], [7.06, 9.402, 17.115], [5.493, 9.532, 20.377], [1.256, 0.773, 23.601], [9.603, 0.769, 18.796], [6.469, 3.345, 12.946], [6.016, 0.502, 17.822], [7.894, 1.155, 13.91], [2.295, 2.519, 22.752], [1.255, 7.767, 23.599], [8.026, 6.073, 19.076], [1.898, 9.473, 19.045], [1.081, 0.792, 19.576], [8.133, 5.25, 10.248], [3.011, 2.45, 20.897], [3.894, 1.244, 18.838], [1.62, 4.688, 11.877], [3.649, 1.736, 13.26], [2.355, 9.253, 9.822], [2.455, 3.662, 16.785], [1.552, 2.061, 13.253], [4.664, 6.611, 14.356], [2.814, 6.458, 17.238], [5.67, 7.688, 17.549], [9.592, 4.41, 15.247], [2.637, 0.107, 12.164], [8.323, 7.684, 17.007], [6.186, 4.386, 18.101], [0.759, 0.256, 12.786], [7.991, 2.569, 12.637], [4.033, 3.095, 12.055], [4.088, 7.903, 15.649], [9.757, 6.349, 14.965], [9.16, 0.614, 15.206], [9.988, 2.305, 15.383], [3.422, 3.255, 14.558], [8.405, 7.419, 14.613], [0.62, 3.597, 12.831], [8.091, 9.329, 14.967]]}, "run_times": ["melt and quench of 2 cells with the learned potential PET-MAD, 64 runs (168 atoms): 2,200 to 5,316 s each on 4 vCPUs (AMD EPYC, Intel Xeon).", "r²SCAN relaxation, 128 runs (168 atoms): 105 to 1,274 s each on 16 vCPUs (AMD EPYC, Intel Xeon).", "HSE06 single point, 4 runs (168 atoms): 670 to 1,073 s each on 16 vCPUs (AMD EPYC, Intel Xeon)."]}